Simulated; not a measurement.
{"formula": "Ag3SbF12", "space_group": "P-1", "property": "surface energy and band edges", "of": {"face": "(0 0 1)", "terminations": ["half a plane of F, with F at 0.27 Å and 2 F at 1.19 Å beneath it as cut", "half a plane of F, with F at 1.43 Å and F at 1.54 Å beneath it as cut"]}, "method": {"name": "r²SCAN on a slab, with HSE06 for the band edges that are marked so", "program": "dft", "known_error": "Magnets with a gap are untested, and on ten faces of other crystals ionisation energies were on average 0.8 eV too low in r²SCAN and 0.4 eV off in HSE06, and up to 1.7 and 1.1 too low."}, "notes": ["The slab was started in the crystal's magnetic order, and no other was tried at the face.", "The band edges given are the crystal's own.", "The surface stress is rough: in our test on one face of a metal, it went from 0.8 to 1.9 N/m with the mesh and the thickness.", "The moments are sizes, for each element's outermost atoms, however deep those lie. Each is within a sphere whose radius is about 0.4 of its atom's shortest bond, so a change in that bond at the face changes the value by that alone.", "The cut leaves half of one plane on each side, and a face that ends in a whole plane can have very different values.", "The cut breaks 3.3 Ag–F (2.04 Å) bonds per nm², besides 3.3 Ag–F (2.61 Å) contacts, for the two new faces together.", "The slab's two sides differ, so its energy and stress are their means, and any pair of numbers is in the order of the terminations.", "The slab's atoms weren't shaken in DFT, so any distortion that orders the orbitals at the face may have been missed. In our tests with a U on six faces whose ions have a choice of orbitals, shaking lowered two surface energies, by 12 and 23%.", "The slab is bare and stoichiometric. A learned potential (PET-OMat) chose its cut and starting positions, from which r²SCAN relaxed it, with its middle held. A reconstruction may have been missed.", "The values leave out spin–orbit coupling.", "The remaining notes are on the crystal's structure and ground state.", "r²SCAN can choose the wrong magnetic order, or give one to a crystal that really has none."], "caution": "Some of these results are doubtful; see the notes after them.", "values": {"mean_surface_energy_J_per_m2": 0.3, "ionisation_energy_eV": [8.95, 7.94], "electron_affinity_eV": [8.73, 7.71], "ionisation_energy_hse06_eV": [10.08, 8.69], "electron_affinity_hse06_eV": [8.51, 7.12], "work_function_eV": [8.88, 7.86], "mean_tensile_surface_stress_averaged_over_directions_N_per_m": 0.2, "outer_atoms_move_out_from_slab_middle_A": [{"F": -0.2}, {"F": -0.31}], "moment_within_spheres_of_topmost_atoms_μB": [{"Ag": 0.2}, {"Ag": 0.09}], "their_moment_within_spheres_in_the_crystal_μB": [{"Ag": 0.41}, {"Ag": {"least": 0, "greatest": 0.4}}]}, "structure": {"cell": {"a": 5.321, "b": 5.751, "c": 7.857, "alpha": 80.23, "beta": 84.71, "gamma": 87.17}, "sites": [["Ag", "1a", 0, 0, 0], ["Ag", "1b", 0, 0, 0.5], ["Ag", "1e", 0.5, 0.5, 0], ["Sb", "1h", 0.5, 0.5, 0.5], ["F", "2i", 0.1045, 0.0048, 0.7432], ["F", "2i", 0.186, 0.6654, 0.0718], ["F", "2i", 0.2332, 0.3583, 0.414], ["F", "2i", 0.336, 0.2019, 0.0571], ["F", "2i", 0.2991, 0.5129, 0.708], ["F", "2i", 0.3686, 0.8062, 0.4087]], "relaxed_in": "r²SCAN", "starting_structure": "a guess, made by putting other elements into another crystal's structure, and relaxing or resizing it with learned potentials", "slab": {"atoms": 96, "thickness_A": 23.1, "surface_cell": {"a": 5.32, "b": 11.5, "gamma": 87.2}}}, "ground_state": {"method": "r²SCAN", "program": "dft", "energy_above_hull_meV_per_atom": 2, "magnetic_order": "ferrimagnetic"}, "notes_on_the_results": {"notes": ["The slab has no gap. That may be because its faces have states of their own or charge passes between them, but also because its d or f electrons have filled other orbitals than in the crystal, so all its values are doubtful.", "HSE06 was run on a mesh that is coarse for a slab with no gap, so its band edges are less sure.", "Another cut of this face gives 0.29 J/m², as the mean of its two sides.", "The remaining notes are on the crystal's structure and ground state.", "Its opposed Ag moments are equal, as in an antiferromagnet, and it counts as ferrimagnetic only because no symmetry relates their sites.", "Without a U, the gap in r²SCAN of a compound with moments on an open d shell can be several times too narrow."]}, "run_times": {"this_property": ["The learned potential PET-OMat, first guess at the structure, which DFT may not use (16 atoms): 16 s on 4 vCPUs (AMD EPYC).", "The learned potential PET-OMat, screening and relaxations of candidate slabs, 4 runs: from 3.8 min (at most 96 atoms, 1 face) to 8.9 min (at most 96 atoms, 14 faces) on 16 vCPUs, summing to 23 min.", "r²SCAN relaxation in a fixed cell, 13 runs (spin-polarised, cell with vacuum): from 63 s (48 atoms, 9 k-points, 6 steps) to 16 min (96 atoms, 28 k-points, 9 steps) on 16 vCPUs (AMD EPYC), summing to 54 min.", "r²SCAN single point, 22 runs (spin-polarised): from 17 s (16 atoms, 150 k-points) to 18 min (96 atoms, 55 k-points, cell with vacuum) on 16 vCPUs (AMD EPYC), summing to 87 min.", "r²SCAN single point with band energies, 3 runs (spin-polarised): from 14 s (16 atoms, 80 k-points, bands at 1 k-point) to 3.5 min (80 atoms, 16 k-points, bands at 20 k-points, cell with vacuum) on 16 vCPUs (AMD EPYC), summing to 7.0 min.", "r²SCAN single point with band energies (16 atoms, 32 k-points, bands at 1 k-point, spin-polarised): 19 s on 4 vCPUs (AMD EPYC).", "HSE06 single point with band energies (16 atoms, 32 k-points, bands at 5 k-points, spin-polarised): 58 s on 16 vCPUs (AMD EPYC).", "HSE06 single point, 4 runs (spin-polarised, cell with vacuum): from 3.7 min (48 atoms, 9 k-points) to 14 min (64 atoms, 8 k-points) on 16 vCPUs (AMD EPYC), summing to 27 min.", "Together these used 53 vCPU-hours.", "These runs were for 4 cuts of its faces together."]}}